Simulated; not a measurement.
{"formula": "KCl", "space_group": "Fm-3m", "property": "sound speeds, the Debye temperature, and rough estimates of the thermal conductivity", "method": {"name": "Christoffel's equation for sound, starting from the crystal as relaxed in AM05", "program": "VASP 6.6.1", "run_in": "AM05", "by_quantity": ["Debye temperature, longitudinal speed of sound, transverse speed of sound: AM05, from the elastic constants"], "in_general": "The elastic constants, from strained cells in the ground state's own method, give the speeds and the Debye temperature. Cahill's model gives the conductivity of a glass, and Slack's formula a rough one for the crystal, with no scattering calculated and the anharmonicity guessed from Poisson's ratio. In our test on 51 measured crystals, with r²SCAN's elastic constants, Slack's was typically off by a factor of 2.6, either way. The ground state's own program gives the stresses. Our own scripts fit the elastic constants to them, and apply the published formulas."}, "structure": {"cell": {"a": 6.345}, "sites": [["K", "4a", 0, 0, 0], ["Cl", "4b", 0.5, 0.5, 0.5]], "relaxed_in": "AM05", "starting_structure": "a measured one from the Crystallography Open Database"}, "values": {"longitudinal_sound_speed_of_a_polycrystal_in_km/s": 3.78, "shear_sound_speed_of_a_polycrystal_in_km/s": 2.17, "Debye_mean_of_the_sound_speeds_in_km/s": 2.38, "highest_sound_speed_in_any_direction_in_km/s": 4.22, "lowest_sound_speed_in_any_direction_in_km/s": 1.86, "acoustic_impedance_of_a_polycrystal_in_MRayl": 7.3, "Debye_temperature_from_the_elastic_constants_in_K": 223, "least_lattice_thermal_conductivity_at_300_K_by_Cahill's_model_in_W/(m_K)": 0.43, "lattice_thermal_conductivity_at_300_K_by_Slack's_formula_in_W/(m_K)": 3.8}, "notes_on_the_results": {"notes": ["Sound, from the elastic constants by VASP's AM05: in a polycrystal 3.78 km/s lengthwise and 2.17 in shear, from a bulk modulus of 15.6 GPa, a shear modulus of 9.1 GPa and a density of 1.94 g/cm³. Its acoustic impedance is 7.3 MRayl.", "The three waves' speeds in km/s are 4.22, 1.86 and 1.86 along a. Over all directions they range from 1.86 to 4.22.", "Debye temperature: 223 K, from a mean speed of 2.38 km/s, which is over the single crystal's directions and weights the slowest waves most.", "Cahill's model gives 0.43 W/(m K) at 300 K for the conductivity that its lattice would have as a glass, which is roughly the least that it could have.", "Slack's formula gives 3.8 W/(m K) at 300 K, for 2 atoms in the primitive cell and a Grüneisen parameter of 1.52, which is only guessed from Poisson's ratio, 0.26. No scattering of phonons was calculated."]}, "run_times": {"this_calculation": ["The learned potential PET-OMat, finite-difference Hessian to precondition DFT's relaxation, 2 runs (2 atoms): 1 s each on 4 vCPUs (AMD EPYC).", "VASP, AM05 relaxation in a fixed cell for the elastic constants, 2 runs (2 atoms, 7×7×7 k-mesh, 1 step): 17 to 19 s each on 16 vCPUs.", "Together these used 9.7 vCPU-minutes."]}}